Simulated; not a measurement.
{"formula": "Ga5As3Se3", "space_group": "Pmm2", "property": "point defect", "of": {"defect": "Se vacancy", "site": ["Se", "1b", 0, 0.5, 0.7553]}, "method": {"name": "DD-RSH-CAM supercell at one k-point, with the atoms held where r²SCAN+rVV10 left them after a search in PBEsol, and corrected for its size", "program": "VASP 6.6.1, with our DFT code for the band gap and the permittivities, and pydefect 0.10.1 for the correction", "known_error": "Seven anion vacancies' levels were 0.2 eV from measured ones on average."}, "notes": ["Charges from +2 to −2 were calculated, in a supercell of 55 atoms whose images lie 9.7 Å apart. There, at one mean-value k-point, away from Γ, VASP relaxed 14 defect structures with PBEsol, and then, with r²SCAN+rVV10, the best at each charge that the defect held. A relaxation stops, often at its first step in the second functional, once it is predicted to gain under 4 meV more in the first or 8 meV in the second, and that gain is counted. One that runs out of steps may have up to 50 meV left. The size correction (after Kumagai and Oba) uses a static permittivity of 11.1 to 12.8 by axis. Of two sites it is on the one that is lowest at a charge of +2, by 0.70 eV in PBEsol. Its other charges were started only there, and on another site its levels may differ."], "caution": "Some of these results are doubtful; see the notes after them.", "structure": {"cell": {"a": 3.932, "b": 11.768, "c": 5.62}, "sites": [["Ga", "1a", 0, 0, 0], ["Ga", "2g", 0, 0.3419, 0.0079], ["Ga", "2h", 0.5, 0.1695, 0.5033], ["As", "1c", 0.5, 0, 0.2541], ["As", "2g", 0, 0.1718, 0.7573], ["Se", "1b", 0, 0.5, 0.7553], ["Se", "2h", 0.5, 0.3454, 0.2768]], "relaxed_in": "r²SCAN+rVV10", "starting_structure": "a calculated one, made by putting other elements into a structure from the Materials Project or the Crystallography Open Database and relaxing it with the learned potential PET-OMat"}, "values": {"host_band_gap_eV": 1.69, "stable_charges": [2, 0, -1], "transition_levels": [{"charges": "+2/0", "above_valence_band_eV": 0.12, "below_conduction_band_eV": 1.58}, {"charges": "0/-1", "above_valence_band_eV": 1.4, "below_conduction_band_eV": 0.29}]}, "ground_state": {"method": "r²SCAN+rVV10", "program": "our DFT code", "energy_above_hull_meV_per_atom": 7, "magnetic_order": "none"}, "notes_on_the_results": {"notes": ["VASP then ran DD-RSH-CAM on five of the defect's structures and on the perfect cell, with the atoms held. Those are the states that were stable in r²SCAN or might become so, and the hybrid hasn't tested any other charge. The valence-band top is the perfect cell's highest level, moved by r²SCAN's step from its k-point to the true top, and the gap of 1.7 eV is DD-RSH-CAM's by our DFT code. DD-RSH-CAM's share of exact exchange falls from 100% at short range to 11% at long range, which is the inverse of the crystal's electronic permittivity, and is half way between at 0.4 Å.", "As the Fermi level rises through the gap, the defect's charge goes from +2 to 0, then −1. (+2/0) lies 0.12 eV above the valence-band top and 1.58 eV below the conduction-band bottom. It takes more than one electron at once (negative U), and there the charge +1 lies 0.38 eV higher. (0/−1) lies 1.40 eV above the valence-band top and 0.29 eV below the conduction-band bottom.", "Counting from the valence-band top, the study from r²SCAN+rVV10's energies, in HSE06's gap of 1.5 eV, has (0/−1) at 1.12 eV. That puts (0/−1) 0.35 eV below HSE06's conduction-band bottom.", "At a charge of +2, its 2 nearest Ga (at first 2.34 Å away) move about 0.6 Å outwards. At a charge of 0, its 2 nearest Ga (at first 2.34 Å away) move about 0.35 Å inwards. At a charge of −1, with one unpaired electron and 51% of the atoms' spin on two Ga, its 2 nearest Ga (at first 2.34 Å away) move about 0.45 Å inwards.", "That near the valence-band top, and at so high a charge, (+2/0) may not lie in the gap at all, given the error of the correction for the cell's size.", "The remaining notes are on the crystal's structure and ground state.", "At its size, the gap in r²SCAN+rVV10 is typically 20 to 40% too narrow, by our tests, and can be under half the real one."]}, "run_times": {"this_property": ["Our DFT code, r²SCAN DFPT permittivity and Born charges with their ground state (11 atoms, 100 k-points, further k-points of its own for the field's response): 2.4 min on 4 vCPUs (AMD EPYC 9R45).", "Our DFT code, RPA@r²SCAN dielectric matrix at one q-point with its ground state (11 atoms, 4 k-points, 1,085 empty bands, 150 eV screening cutoff): 90 s on 16 vCPUs (Intel Xeon).", "Our DFT code, DD-RSH-CAM single point (11 atoms, 64 k-points): 1.7 min on 16 vCPUs (Intel Xeon).", "Our DFT code, DD-RSH-CAM's screened stand-in single point with band energies (11 atoms, 64 k-points, bands at 1 k-point): 4.1 min on 16 vCPUs (Intel Xeon).", "Our DFT code, r²SCAN single point, 2 runs (11 atoms): 19 s (32 k-points) and 36 s (140 k-points) on 4 vCPUs (AMD EPYC).", "Our DFT code, r²SCAN single point with band energies (11 atoms, 100 k-points, bands at 118 k-points): 21 s on 16 vCPUs (AMD EPYC).", "Our DFT code, r²SCAN single point with band energies (11 atoms, 100 k-points, bands at 26 k-points): 25 s on 4 vCPUs (AMD EPYC).", "Our DFT code, HSE06 single point with band energies (11 atoms, 64 k-points, bands at 1 k-point): 3.2 min on 16 vCPUs (Intel Xeon).", "Our DFT code, r²SCAN single point with band energies (11 atoms, 72 k-points, bands at 4 k-points): 24 s on 4 vCPUs (Intel Xeon).", "Our DFT code, r²SCAN DFPT Γ-point phonons, permittivity and Born charges with their ground state (11 atoms, 100 k-points, further k-points of its own for the field's response): 3.0 min on 16 vCPUs (Intel Xeon).", "pydefect, finite-size charge corrections, 19 runs: 2 to 3 s each on 4 vCPUs (Intel Xeon), summing to 40 s.", "Its runs, timed or not, include those on the perfect crystal, and the semilocal search for the defect's structures."]}}